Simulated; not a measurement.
{"formula": "MgHfAuZn", "space_group": "F-43m", "property": "optical response and colour of a metal", "method": {"name": "r²SCAN", "program": "dft", "known_error": "In our tests on 21 metals, its reflectance near 633 nm missed the measured one by 4 percentage points in the median, but by 19 to 28 in copper, TiN and AuAl₂, and in an earlier test by 38 in VN."}, "notes": ["The spectrum is that of independent particles, without local fields or spin–orbit coupling. The free electrons' damping isn't calculated, but taken as 0.1 eV. The transitions between bands are smeared by 0.1 eV, and their lifetimes, which would smooth peaks and dips, are left out.", "A reflectance is a flat surface's at normal incidence, and the colour is that of its mirror reflection in daylight. They and ε are means over polarisations. The film is free-standing and has that mean ε, and the sunlight is AM1.5G. The sphere is far smaller than the wavelength, and a value for a range is a mean over photon energy. The dip is the lowest clear local minimum from 390 to 750 nm, and its place is only rough.", "r²SCAN puts the filled d bands of Au too high, so any transitions from them begin too low, in a true metal by some tenths of an eV.", "The lowest plasmon is taken as the first energy at which ε₁ rises through zero with an ε₂ under 2, or under 5 if that zero is sharp. The strongest peak of energy loss can lie far higher. Over 8 eV ε₁ often grazes zero, so the plasmon can be many eV wide, and another zero could have counted. Its energy hasn't been tested against measurement."], "structure": {"cell": {"a": 6.573}, "sites": [["Mg", "4a", 0, 0, 0], ["Hf", "4b", 0.5, 0.5, 0.5], ["Au", "4c", 0.25, 0.25, 0.25], ["Zn", "4d", 0.75, 0.75, 0.75]], "relaxed_in": "r²SCAN", "starting_structure": "a calculated one from the Alexandria database"}, "values": {"unscreened_plasma_energy_of_free_electrons_eV": 5.34, "lowest_plasmon_eV": 13.34, "interband_onset_eV": 0.53, "reflectance_percent": {"450 nm": 41, "550 nm": 44, "633 nm": 55, "650 nm": 57}, "permittivity_at_633_nm": {"ε1": -4.6, "ε2": 13}, "dip_in_reflectance": {"wavelength_nm": 410, "reflectance_percent": 39}, "interband_ε2": {"0.5 eV": 0.72, "0.75 eV": 16, "1 eV": 38, "1.25 eV": 35, "1.5 eV": 21, "2 eV": 12, "3 eV": 11, "5 eV": 6.6}, "plasmonic_quality_−ε1/ε2_at_633_nm": 0.35, "colour_CIELAB": {"L*": 74, "a*": 7, "b*": 6, "C*": 9}, "sunlight_absorbed_by_an_opaque_piece_percent": 43, "daylight_through_a_10_nm_film_percent": 37, "absorption_of_a_small_sphere_in_water_um2_per_um3": {"400 to 700 nm": 19, "700 to 1350 nm": 5.4}, "mean_interband_ε2_from_800_to_2500_nm": 25}, "ground_state": {"method": "r²SCAN", "program": "dft", "energy_above_hull_meV_per_atom": 44, "magnetic_order": "none"}, "notes_on_the_results": {"notes": ["The mean ε₁ first rises through zero at 0.75 eV, but with an ε₂ of 23 that is too damped to count as a plasmon. The lowest zero that is sharp, or has little loss, is the plasmon at 13.34 eV.", "Up to 8 eV, the mean ε₂ of the transitions between bands has local peaks of 38 at 1.1 eV, 15 at 3.6 eV and 8.5 at 7.0 eV. It first reaches 1 at 0.53 eV. A clear window, in which it stays under 1 just above the plasmon, is looked for only where the plasmon lies under 5 eV.", "The absorption of a small sphere of it in water has no strong, clear peak between 0.5 and 5 eV, but rises to 78 μm² per μm³ by 5 eV. The sphere's plasmon needs ε₁ near −3.5 and a small ε₂."]}, "run_times": {"this_property": ["r²SCAN single point with independent-particle optics (4 atoms, 1,024 k-points, 61 bands, k·p interpolation between the k-points): 32 s on 4 vCPUs (AMD EPYC)."]}}